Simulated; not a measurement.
{"material": "Pbca HfO₂(010) on Fm-3m HfN(100)", "what": "A dielectric film's permittivity, and the inverse capacitance of its ideal interface, calculated in r²SCAN+rVV10", "check_against_measurements": "The interface capacitance from this method failed its check against measurements, so it is only an ideal, abrupt interface's and shouldn't be taken for a real device's. On six measured capacitors it did worse than guessing, being about 60 m²/F too low for two of amorphous Al₂O₃, for which sapphire stood in, and from 7 too low to 9 too high for the others. The permittivities were far better than guessing, but also missed the bars that were set beforehand: the static one through a few crystals with soft modes, and the electronic one narrowly.", "cell": {"method": "Both lattices are from r²SCAN+rVV10 in VASP, and the electrode is strained to fit the film. This is the pair's smallest fit, whose faces needn't be those that would grow. The learned potential PET-MAD, with D3's dispersion, relaxed 32 placings and chose the endings and how the two lie. r²SCAN+rVV10 in our DFT code then relaxed the stack to 0.01 eV/Å, within any symmetry that it nearly had, and with the electrode's last 3 Å held where that potential left it. The DFT runs have no spin. It wasn't searched for unstable modes, and nothing tests whether the two would react.", "film": {"bulk_lattice_lengths_A": [5.037, 9.968, 5.214], "atoms": 144, "thickness_between_outer_atoms_A": 29.4, "plane_at_the_interface_before_relaxing": "4 O"}, "electrode": {"bulk_lattice_lengths_A": [4.514, 4.514, 4.514], "atoms": 50, "thickness_between_outer_atoms_A": 9.2, "plane_at_the_interface_before_relaxing": "5 Hf and 5 N", "strain_in_the_plane": "+3.3% and −0.2%"}, "shortest_distance_across": "2.06 Å, from the electrode's Hf to the film's O"}, "definitions": "The permittivity is along the film's normal. For a film of thickness t, 1/C per area is t/(ε ε₀) plus this one interface's inverse capacitance, and a capacitor's other interface adds its own. t counts from where the film would begin if all its atoms had the density of its middle, and each Å by which that plane is moved into the film adds 11.29/ε m²/F. A negative value only means that the film acts thinner than t. The added oxide thickness is the same quantity in Å of SiO₂. The electrode's imperfect screening is included. A small part of that, the Fermi level's rise within its bands, was worked out from its levels outside the program. Here t counts from 1.67 Å above the electrode's highest atom. Our DFT code's own output counts t from the input's dielectric_boundary, midway between the two sides, and lacks that small part, so it prints another value.", "with_relaxed_ions": {"method": "r²SCAN+rVV10, on 4×4 k-points with 0.15 eV of Gaussian smearing. A charged sheet over the film draws in 3×10¹² electrons per cm², and the values come from a straight line through the potential's change in the film. The ions relax in its field, at 0 K, with the film free along its normal and in shear but clamped in its plane. Constant forces cancel those that the first relaxation left.", "program": "Our DFT code (PAW, 500 eV)", "known_error": "The permittivity was a median of 4% from measurements at room temperature, on 39 crystals, but four of the five measured above 30 came out 18 to 110% too high. The inverse capacitance failed its check, and in trials on about 40 stacks a thicker film, a tighter relaxation or an electrode's finer k-mesh moved it by up to 0.8 m²/F, but for one that then fell into another structure.", "errors_from_the_lines_bend_and_any_leak_alone": {"permittivity": 0.06, "inverse_capacitance_m2_per_F": 0.02}, "static_permittivity": 22.6, "inverse_interface_capacitance_m2_per_F": 0.6, "added_oxide_thickness_A": 0.2}, "with_frozen_ions": {"method": "r²SCAN+rVV10, on 4×4 k-points with 0.15 eV of Gaussian smearing. A charged sheet over the film draws in 3×10¹² electrons per cm², and the values come from a straight line through the potential's change in the film. The ions are frozen.", "program": "Our DFT code (PAW, 500 eV)", "known_error": "The permittivity was 5% too high on average, against 36 measured crystals. This inverse capacitance wasn't compared with measurements. A k-mesh twice as fine moved it by up to 0.3 m²/F on ten electrodes. VASP repeated it within 0.5 on five of the six stacks that had a value in both codes.", "errors_from_the_lines_bend_and_any_leak_alone": {"permittivity": 0.003, "inverse_capacitance_m2_per_F": 0.03}, "electronic_permittivity": 4.88, "inverse_interface_capacitance_m2_per_F": 0.9, "added_oxide_thickness_A": 0.3}, "bulk_crystal": {"method": "The dielectric response of the film's bulk crystal in r²SCAN+rVV10, along the film's normal, at 0 K and in a fixed cell", "program": "our DFT code", "known_error": "Against measurements, the electronic value was 5% too high on average (41 crystals). The static one was a median of 5% off (43), but up to 60% too high where a mode is soft, and over three times too high in rutile.", "pressure_at_this_lattice_GPa": 1.1, "static_permittivity": 22.4, "electronic_permittivity": 4.88}, "structure": {"about": "As relaxed above. The first 144 atoms are the film's.", "cell_in_the_plane_A": [[5.037, 5.214], [-5.037, 5.214]], "symbols": "O O Hf Hf O O O O Hf Hf O O O O Hf Hf O O O O Hf Hf O O O O Hf Hf O O O O Hf Hf O O O O Hf Hf O O O O Hf Hf O O O O Hf Hf O O O O Hf Hf O O O O Hf Hf O O O O Hf Hf O O O O Hf Hf O O O O Hf Hf O O O O Hf Hf O O O O Hf Hf O O O O Hf Hf O O O O Hf Hf O O O O Hf Hf O O O O Hf Hf O O O O Hf Hf O O O O Hf Hf O O O O Hf Hf O O O O Hf Hf O O Hf N Hf N Hf N Hf N Hf N Hf N Hf N Hf N Hf N Hf N Hf N Hf N Hf N Hf N Hf N Hf N Hf N Hf N Hf N Hf N Hf N Hf N Hf N Hf N Hf N", "positions_A": "-0.38 9.36 46.47; 2.14 3.11 46.47; -1.23 7.88 45.49; 1.29 4.59 45.49; -2.44 6.13 44.67; 0.07 1.13 44.67; 2.66 3.64 44.06; 0.14 8.83 44.06; 1.38 2.10 43.23; -1.14 5.16 43.23; 0.74 0.37 42.29; -1.77 6.89 42.29; 3.28 4.29 41.47; 0.77 2.96 41.47; -1.13 7.73 40.54; 1.39 4.74 40.54; 0.09 6.17 39.62; -2.43 6.30 39.62; 0.12 3.68 39.15; 2.63 3.57 39.15; 1.34 2.14 38.23; -1.18 5.11 38.23; -3.07 5.58 37.29; -0.55 6.89 37.29; 4.48 4.28 36.48; 1.97 2.97 36.48; -1.18 7.72 35.54; 1.34 4.75 35.54; -2.40 6.17 34.62; 0.12 1.08 34.62; 2.61 3.69 34.15; 0.09 8.78 34.15; 1.39 2.14 33.23; -1.13 5.11 33.23; -4.28 5.58 32.30; -1.76 6.89 32.30; 3.28 4.28 31.48; 0.76 2.97 31.48; -1.13 7.71 30.54; 1.39 4.75 30.54; 0.09 6.17 29.63; -2.43 6.29 29.62; 0.12 3.68 29.16; 2.63 3.56 29.16; 1.34 2.14 28.24; -1.18 5.11 28.24; -3.06 5.58 27.29; -0.56 6.89 27.30; 4.49 4.28 26.49; 1.96 2.97 26.49; -1.19 7.72 25.55; 1.33 4.74 25.54; -2.40 6.18 24.59; 0.12 1.07 24.61; 2.61 3.67 24.16; 0.09 8.78 24.17; 1.38 2.12 23.21; -1.13 5.10 23.24; 0.73 0.37 22.25; -1.80 6.82 22.18; 3.28 4.19 21.54; 0.72 2.97 21.48; -1.03 7.71 20.51; 1.41 4.74 20.62; 0.12 6.15 19.82; -2.37 6.16 19.24; 0.15 3.69 19.07; 2.68 3.52 19.10; 1.31 2.22 18.25; -0.80 5.31 18.19; -2.04 4.29 17.02; -0.30 7.01 17.21; -0.38 4.15 46.47; -2.89 3.11 46.47; -1.23 2.66 45.49; -3.75 4.59 45.49; 2.59 6.13 44.67; 0.07 6.34 44.67; -2.37 3.64 44.06; 0.14 3.62 44.06; 1.38 7.31 43.23; 3.89 5.16 43.23; 0.74 5.58 42.29; -1.77 1.67 42.29; -1.75 4.29 41.47; 0.77 8.18 41.47; -1.13 2.52 40.54; -3.65 4.74 40.54; 0.09 0.96 39.62; 2.61 6.30 39.62; 0.12 8.90 39.15; -2.40 3.57 39.15; 1.34 7.35 38.23; 3.86 5.11 38.23; 1.97 5.58 37.29; -0.55 1.68 37.29; -0.55 4.28 36.48; 1.97 8.18 36.48; -1.18 2.50 35.54; -3.70 4.75 35.54; 2.63 6.17 34.62; 0.12 6.29 34.62; -2.43 3.69 34.15; 0.09 3.57 34.15; 1.39 7.35 33.23; 3.91 5.11 33.23; 0.76 5.57 32.30; -1.76 1.67 32.30; -1.76 4.28 31.48; 0.76 8.18 31.48; -1.13 2.50 30.54; -3.65 4.75 30.54; 0.09 0.96 29.62; 2.61 6.29 29.62; 0.12 8.90 29.16; -2.40 3.56 29.16; 1.34 7.35 28.23; 3.85 5.11 28.24; 1.96 5.57 27.30; -0.55 1.67 27.30; -0.55 4.28 26.48; 1.97 8.18 26.48; -1.18 2.49 25.54; -3.70 4.75 25.55; 2.63 6.16 24.64; 0.11 6.30 24.64; -2.43 3.69 24.17; 0.09 3.55 24.16; 1.38 7.36 23.26; 3.91 5.09 23.24; 0.79 5.56 22.37; 3.26 6.89 22.34; -1.77 4.28 21.49; 0.74 8.22 21.50; -1.18 2.46 20.58; -3.59 4.73 20.50; 0.10 1.09 19.58; 2.74 6.07 19.80; 0.14 8.99 19.09; -2.46 3.39 19.29; 1.50 8.18 17.56; 3.77 5.20 18.33; 2.54 6.48 17.20; 0.39 0.47 17.17; 1.39 3.18 6.19; -2.64 6.31 6.00; -2.65 6.31 8.33; 1.38 3.18 8.31; 1.39 3.19 10.54; -2.64 6.31 10.57; -2.65 6.35 12.80; 1.38 3.18 12.82; 1.38 3.23 15.11; -2.64 6.32 15.00; -0.63 7.35 6.19; 0.38 5.27 6.00; 0.38 5.27 8.33; -0.63 7.35 8.31; -0.63 7.36 10.56; 0.37 5.28 10.57; 0.38 5.25 12.80; -0.64 7.36 12.85; -0.67 7.32 15.11; 0.37 5.26 15.04; -4.66 5.27 6.19; 1.39 8.40 6.00; 1.38 8.40 8.33; -4.66 5.27 8.31; -4.66 5.27 10.57; 1.38 8.40 10.59; 1.37 8.40 12.85; -4.65 5.28 12.83; -4.66 5.35 15.10; 1.34 8.38 15.23; -1.64 4.23 6.19; -0.63 2.14 6.00; -0.63 2.14 8.33; -1.64 4.23 8.31; -1.64 4.23 10.56; -0.64 2.14 10.57; -0.62 2.14 12.79; -1.64 4.23 12.79; -1.62 4.21 15.00; -0.64 2.16 14.98; 2.39 6.31 6.19; 3.40 4.22 6.00; 3.40 4.23 8.33; 2.39 6.31 8.31; 2.39 6.31 10.57; 3.40 4.23 10.58; 3.40 4.24 12.83; 2.40 6.31 12.81; 2.40 6.29 15.06; 3.41 4.24 15.13"}, "run_times": ["structure search with the learned potential PET-MAD and D3 (194 atoms): 321 s on 16 vCPUs (Intel Xeon).", "r²SCAN+rVV10 relaxation of the stack in our DFT code (194 atoms): 2,346 s on 32 vCPUs (AMD EPYC).", "r²SCAN+rVV10 gating of the stack with frozen ions in our DFT code (194 atoms): 1,040 s on 60 vCPUs (Intel Xeon).", "r²SCAN+rVV10 gating of the stack with relaxed ions in our DFT code (194 atoms): 6,932 s on 60 vCPUs (Intel Xeon).", "r²SCAN+rVV10 dielectric response of the bulk crystal in our DFT code (24 atoms): 160 s on 16 vCPUs (AMD EPYC)."]}